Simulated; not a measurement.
{"formula": "WO3", "space_group": "P2_1/c", "property": "quasiparticle band gap", "method": {"name": "G₀W₀ from r²SCAN, without phonons or spin–orbit coupling, but for the values that name the coupling", "program": "dft", "known_error": "In our tests on 47 oxides of early transition metals, G₀W₀ from r²SCAN was nearly always too wide: by 0.3 eV on average against ten band gaps, and by 1.2 against 37 edges of absorption. With Ti, V or Cr that is probably partly because our basis is incomplete."}, "notes": ["For the gap with spin–orbit coupling, each band edge is moved as the coupling moves it in r²SCAN.", "Excitons absorb light below this gap: by some tens of meV in a covalent semiconductor, by up to several tenths of an eV in an oxide, and by 1 to 4 eV where molecular ions or separate groups, such as NO₂⁻ or VO₄³⁻, hold them.", "The DFT code gives the quasiparticle levels, and our own scripts extrapolate them in plane waves and k-points and interpolate them onto a denser mesh of k-points.", "Coordinates of k are in the reciprocal axes of the conventional cell."], "values": {"band_gap_eV": 3.12, "gap_type": "direct, or nearly so", "valence_top_at": "Γ", "conduction_bottom_at": "Γ", "least_direct_gap_eV": 3.12, "numerical_error_eV": 0.07, "quasiparticle_weight_at_valence_top": 0.73, "quasiparticle_weight_at_conduction_bottom": 0.79, "gap_between_the_same_states_in_r²SCAN_eV": 2.04, "gap_between_the_same_states_with_bare_exchange_eV": 11.4, "band_gap_with_spin_orbit_eV": 3.05, "least_direct_gap_with_spin_orbit_eV": 3.05}, "measured": ["Measured: band gap 2.7 eV (n-type).", "Measured: band gap 2.6 eV (n-type).", "Measured: band gap 2.6 eV (bulk).", "Measured: smallest direct gap 3.5 eV (direct optical gap, photoelectrochemical)."], "structure": {"cell": {"a": 7.341, "b": 7.554, "c": 10.603, "beta": 133.12}, "sites": [["W", "4e", 0.0331, 0.0301, 0.2807], ["W", "4e", 0.4688, 0.5255, 0.7168], ["O", "4e", 0.0229, 0.2406, 0.7353], ["O", "4e", 0.2134, 0.0106, 0.9951], ["O", "4e", 0.2238, 0.0355, 0.5055], ["O", "4e", 0.2787, 0.5339, 0.2787], ["O", "4e", 0.2801, 0.5336, 0.7807], ["O", "4e", 0.5026, 0.7405, 0.2206]], "relaxed_in": "r²SCAN", "starting_structure": "a measured one from the Crystallography Open Database"}, "ground_state": {"method": "r²SCAN", "program": "dft", "energy_above_hull_meV_per_atom": 0, "band_gap_eV": 2.04, "band_gap_with_spin_orbit_eV": 1.96, "magnetic_order": "none"}, "notes_on_the_results": {"notes": ["Other k-points, in another valley or along a flat band, lie so near an edge in energy that whether the gap is direct is too close to tell. Taken at face value, the valence band is 0.01 eV lower at the zone-boundary point k = (0, 0, 0.5) than at Γ, and the conduction band is 0.03 eV higher at the zone-boundary point k = (0, 0, 0.5) than at Γ.", "On 16 k-points, with the screening and the empty bands cut off at 100 eV, G₀W₀'s gap is an unconverged 2.88 eV. Extrapolating the mesh, from 8 and 16 points, changes that by +0.03 eV. Extrapolating the basis, by runs with harder PAW files and cutoffs of up to 260 eV on a coarser mesh, and by a remainder that is fitted to higher cutoffs in small cells, changes it by +0.22 eV. The numerical error is about ±0.07 eV, mostly from the basis."]}, "run_times": {"this_property": ["G₀W₀@r²SCAN quasiparticle energies with their ground state, 2 runs (32 atoms): 57 s (2×2×2 k-mesh, 1,103 bands, 100 eV screening cutoff) and 57 s (2 k-points, 2,250 bands, 165 eV screening cutoff) on 16 vCPUs (AMD EPYC).", "G₀W₀@r²SCAN quasiparticle energies with their ground state, 2 runs (32 atoms): 90 s (16 k-points, 1,103 bands, 100 eV screening cutoff) and 2.6 min (2 k-points, 4,270 bands, 260 eV screening cutoff) on 60 vCPUs (Intel Xeon).", "G₀W₀@r²SCAN quasiparticle energies with their ground state, 2 runs (32 atoms, 2 k-points): 23 s (1,103 bands, 100 eV screening cutoff) and 85 s (1,233 bands, 105 eV screening cutoff) on 4 vCPUs (AMD EPYC).", "r²SCAN+SOC single point with band energies (32 atoms, 3×3×3 k-mesh, with a search for the band edges over many further k-points): 31 s on 16 vCPUs (Intel Xeon).", "Together these used 4.9 vCPU-hours."]}}